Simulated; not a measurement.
{"formula": "ZnPdO3", "space_group": "R-3", "property": "elastic stiffness", "method": {"name": "r²SCAN, from the stresses under strains of about 1% with the atoms relaxed, at 0 K", "program": "dft", "known_error": "In our tests of r²SCAN on semiconductors and insulators without moments, the bulk modulus was typically 6% from the measured one (167 crystals), and the shear modulus 4%, mostly too high (57)."}, "notes": ["The constants are the independent ones, in Voigt's notation, with x along a and y in the plane of a and b.", "The first three moduli are a polycrystal's, as Hill's means of Reuss's and Voigt's bounds, and they give the sound speeds and the Debye temperature. The hydrostatic bulk modulus is a single crystal's, in the limit of zero pressure. The minimum conductivity is Cahill's estimate of what vibrations alone would carry in the same solid fully disordered, at high temperature, and isn't the crystal's.", "An elastically stable crystal can still have unstable vibrations.", "The remaining notes are on the crystal's structure and ground state.", "The gap of an oxide of Zn, Cd, In or tetravalent Sn in r²SCAN is often half the real one."], "caution": "Some of these results are doubtful; see the notes after them.", "structure": {"cell": {"a": 5.153, "c": 13.815}, "sites": [["Zn", "6c", 0, 0, 0.1328], ["Pd", "6c", 0, 0, 0.3409], ["O", "18f", 0.0143, 0.3118, 0.2519]], "relaxed_in": "r²SCAN", "starting_structure": "a calculated one from the Open Quantum Materials Database"}, "values": {"bulk_modulus_GPa": 184, "shear_modulus_GPa": 51.0, "young_modulus_GPa": 140, "poisson_ratio": 0.37, "elastically_stable": true, "elastic_constants_GPa": {"C11": 309, "C12": 152, "C13": 136, "C33": 221, "C44": 38.5, "C14": 11.8, "C15": -22.7}, "density_g_per_cm3": 6.89, "hydrostatic_bulk_modulus_GPa": 181, "bulk_modulus_bounds_GPa": [181, 187], "shear_modulus_bounds_GPa": [43.1, 58.9], "universal_anisotropy_index": 1.9, "bulk_over_shear_modulus": 3.61, "young_moduli_along_x_y_z_GPa": [174, 174, 142], "linear_compressibilities_along_x_y_z_per_TPa": [1.31, 1.31, 2.91], "longitudinal_sound_speed_km_per_s": 6.05, "transverse_sound_speed_km_per_s": 2.72, "mean_sound_speed_km_per_s": 3.07, "debye_temperature_K": 416, "minimum_lattice_thermal_conductivity_W_per_m_K": 1.3}, "ground_state": {"method": "r²SCAN", "program": "dft", "energy_above_hull_meV_per_atom": 27, "magnetic_order": "none"}, "notes_on_the_results": {"notes": ["The crystal is so anisotropic that its polycrystal's shear modulus, and what follows from that, is only a rough guide."]}, "run_times": {"this_property": ["r²SCAN relaxation in a fixed cell for the elastic constants, 5 runs (10 atoms, 6×6×6 k-mesh): from 6 s (2 steps) to 13 s (4 steps) on 16 vCPUs (AMD EPYC), summing to 55 s."]}}